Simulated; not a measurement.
{"formula": "RbCu2VS4", "space_group": "Ama2", "property": "relaxed structure and ground state", "method": {"name": "revPBE+D3", "program": "dft", "in_general": "The crystal is relaxed with density functional theory in a plane-wave PAW code, using revPBE+D3, with spin. That is revPBE, a GGA functional, with the D3(BJ) correction for dispersion forces. DFT starts from a learned potential's guess (PET-MAD or PET-OMat) where that lies near the starting structure, and from the starting structure too where the guess goes far. A few collinear magnetic orders are tried wherever a moment survives, and the relaxation keeps the starting symmetry unless such an order lowers it. All this is at 0 K, for perfectly ordered crystals, without zero-point energy, spin–orbit coupling or a Hubbard U."}, "values": {"volume_Å3_per_atom": 21.42, "density_g_per_cm3": 3.8, "formation_energy_eV_per_atom": -0.753, "band_gap_eV": 1.12, "least_direct_gap_eV": 1.23, "magnetic_order": "none"}, "structure": {"cell": {"a": 7.178, "b": 17.913, "c": 5.331}, "sites": [["Rb", "4b", 0.25, 0.1823, 0], ["Cu", "4a", 0, 0, 0.2719], ["Cu", "4b", 0.25, 0.3942, 0.249], ["V", "4b", 0.25, 0.391, 0.7496], ["S", "4b", 0.25, 0.2937, 0.5118], ["S", "4b", 0.25, 0.4936, 0.51], ["S", "8c", 0.0002, 0.3914, 0.9877]], "relaxed_in": "revPBE+D3", "starting_structure": "a measured one from the Crystallography Open Database", "before_relaxation": {"space_group": "Ama2", "cell": {"a": 7.382, "b": 18.187, "c": 5.413}, "sites": [["Rb", "4b", 0.25, 0.1822, 0], ["Cu", "4a", 0, 0, 0.2703], ["Cu", "4b", 0.25, 0.3943, 0.2479], ["V", "4b", 0.25, 0.3911, 0.7486], ["S", "4b", 0.25, 0.296, 0.5118], ["S", "4b", 0.25, 0.4924, 0.5159], ["S", "8c", 0.0076, 0.3908, 0.9807]]}}, "measured": ["Measured at an unlisted temperature: a = 7.382 Å, b = 18.187 Å and c = 5.413 Å (Tillinski et al., Acta Crystallographica C, 2001; COD 2011900). The relaxed volume is 5.7% smaller. In the measured cell, the relaxed fractional coordinates put every atom within 0.07 Å of its measured place."], "notes_on_the_results": {"notes": ["Relaxed RbCu₂VS₄: space group Ama2, 16 atoms in the primitive cell, 21.42 Å³ per atom, 3.80 g/cm³", "Neighbours: Rb has 9 S at 3.28 to 3.62 Å [2 more S at 4.15 Å]. Cu1 and Cu2 have 4 S at 2.26 to 2.28 Å and 2 V at 2.65 to 2.67 Å [CuS₄ tetrahedron, angles 104 to 119°]. V has 4 S (1 at 2.16, 2 at 2.20 and 1 at 2.24 Å) and 4 Cu (2 at 2.65, 1 at 2.66 and 1 at 2.67 Å) [VS₄ tetrahedron]. S1 has 1 V at 2.16 Å, 1 Cu at 2.28 Å (V–S–Cu 74°) and 4 Rb (1 at 3.28, 1 at 3.38 and 2 at 3.62 Å). S2 has 1 V at 2.24 Å, 3 Cu (1 at 2.26 and 2 at 2.28 Å) and 1 Rb at 3.38 Å. S3 has 1 V at 2.20 Å, 2 Cu at 2.26 and 2.27 Å and 2 Rb at 3.42 and 3.52 Å. The shortest Cu–Cu distance is 3.59 Å, Rb–V 3.97 Å and Rb–Cu 4.00 Å.", "Formation energy: −0.753 eV per atom, from bcc Rb (space group Im-3m), fcc Cu (space group Fm-3m), bcc V (space group Im-3m) and orthorhombic S₈ (space group Fddd).", "Magnetism: no moments survive from a start with parallel spins.", "Band gap (revPBE+D3): 1.12 eV, indirect, from the zone-boundary point k = (0, 0.5, 0.5) to Γ. The least direct gap is 1.23 eV, at the zone-boundary point k = (0, 0.5, 0.5). Here k is in the reciprocal axes of the conventional cell."]}, "run_times": {"this_calculation": ["revPBE+D3 single point, 2 runs (16 atoms): 23 s (36 k-points, spin-polarised) and 37 s (144 k-points) on 4 vCPUs (Intel Xeon).", "revPBE+D3 relaxation (16 atoms, 36 k-points, 6 steps): 30 s on 4 vCPUs (Intel Xeon).", "revPBE+D3 single point with band energies, 3 runs (16 atoms, 36 k-points): from 19 s (bands at 11 k-points) to 42 s (bands at 62 k-points) on 4 vCPUs (Intel Xeon), summing to 96 s.", "s-dftd3, D3 dispersion energies at several volumes (16 atoms): 1 s on 4 vCPUs (AMD EPYC).", "Together these used 12 vCPU-minutes."]}}